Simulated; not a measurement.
{"formula": "NiPO4", "space_group": "Pnma", "property": "relaxed structure and formation energy", "method": {"name": "r²SCAN+U (U = 2.4 eV on Ni)", "program": "dft", "known_error": "On oxides and halides with a U in our tests, it missed measured formation enthalpies by 0.03 eV per atom and volumes by 1% on average. Its competing phases and elements may have used any of our builds. Put on one zero, their energies agreed within 0.13 meV per atom in nine of ten, but about one magnetic run in fifty ended in another state."}, "notes": ["A learned potential took the relaxation's first steps, and DFT finished it. No distortion of lower symmetry was looked for, except any that an order of spins or orbitals brings, so the crystal may be unstable against one.", "The hull is built from a list of measured and predicted phases of these elements, in the same method. Most of those were relaxed by a learned potential and then loosely by DFT, which in a few left the potential's cell as it was.", "The energies of the metals with a U, and of O₂, F₂ and Cl₂, each have a shift that is fitted to measured formation enthalpies.", "The states at the Fermi level are averaged over about 0.1 eV.", "A label such as O1 counts that element's sites, in the structure's order.", "The formation energy is relative to Ni's fitted energy, black P (measured enthalpies usually start from red P or else from white P, which lies higher) and O₂'s fitted energy.", "r²SCAN+U can choose the wrong magnetic order, or give one to a crystal that really has none."], "caution": "Some of these results are doubtful; see the notes after them.", "structure": {"cell": {"a": 9.573, "b": 5.632, "c": 4.675}, "sites": [["Ni", "4c", 0.2274, 0.25, 0.0652], ["P", "4c", 0.4102, 0.25, 0.6137], ["O", "4c", 0.0664, 0.25, 0.8273], ["O", "4c", 0.3902, 0.25, 0.2915], ["O", "8d", 0.1639, 0.5389, 0.2701]], "relaxed_in": "r²SCAN+U (U = 2.4 eV on Ni)", "before_relaxation": {"source": "a calculated one from the Alexandria database", "space_group": "Pnma", "cell": {"a": 9.889, "b": 5.736, "c": 4.812}, "sites": [["Ni", "4c", 0.2273, 0.25, 0.063], ["P", "4c", 0.4085, 0.25, 0.6195], ["O", "4c", 0.0615, 0.25, 0.8242], ["O", "4c", 0.3881, 0.25, 0.3044], ["O", "8d", 0.1626, 0.5398, 0.2689]]}}, "values": {"formation_energy_eV_per_atom": -1.775, "energy_above_hull_meV_per_atom": 149, "band_gap_eV": 0.0, "states_at_fermi_level_per_eV_per_atom": 0.14, "unenhanced_sommerfeld_coefficient_mJ_per_K2_per_mol_of_atoms": 0.34, "density_g_per_cm3": 4.05, "volume_Å3_per_atom": 10.5, "magnetic_order": "ferromagnetic", "kind_of_order_is_decided_in_this_method": true, "net_moment_μB_per_formula_unit": 1.0, "dimensions_of_bonding": 3, "is_polar": false, "nearest_neighbours_Å": {"P–O": 1.52, "Ni–O": 1.88}, "neighbours": {"Ni": "6 O at 1.88 to 2.10 Å [NiO₆ octahedron, uneven bonds, angles 69 to 110°]", "P": "4 O (2 at 1.52 and 2 at 1.57 Å)", "O1": "1 P at 1.52 Å and 1 Ni at 1.90 Å (P–O–Ni 134°)", "O2": "1 P at 1.52 Å and 1 Ni at 1.88 Å (P–O–Ni 131°)", "O3": "1 P at 1.57 Å and 2 Ni at 1.98 and 2.10 Å"}, "shortest_distances_of_other_pairs_Å": {"Ni–Ni": 3.69}, "lowest_mixture_of_other_formulas": [{"formula": "Ni2P2O7", "space_group": "P2_1/c", "share_of_atoms": 0.917, "formation_energy_eV_per_atom": -2.1, "structure_is_from": "the Materials Project"}, {"formula": "O2", "share_of_atoms": 0.083}], "energy_above_that_mixture_meV_per_atom": 149}, "notes_on_the_results": {"notes": ["Through its 6 O, Ni shares an edge with 1 P, and corners with 4 Ni (Ni–O–Ni 129°) and 4 P. Through its 4 O, P shares an edge with 1 Ni, and corners with 4 Ni.", "Another structure of this formula, one from the Materials Project in space group P2_1/m, lies 25 meV per atom below the crystal. That structure has a formation energy of −1.801 eV per atom and 10.6 Å³ per atom, and is listed with 12 atoms in its primitive cell. On its own mesh of k-points, that structure's gap is 0.2 eV in r²SCAN+U (a full calculation may find another magnetic order, and a gap that differs by about 1 eV).", "Occupations of the d shells' natural orbitals, out of 1 for each spin, with U = 2.4 eV on Ni: Ni, majority 1.00 × 2, 0.99, 0.95, 0.79 and minority 1.00 × 3, 0.22, 0.16.", "The electrons with a U may settle in several states, and this is the lowest that a search found in this cell.", "The crystal comes out as a metal with its U, which suits insulators: a U favours moments, and an order of charges or orbitals that would open a gap can be missed."]}, "run_times": {"relaxation_and_ground_state": ["The learned potential PET-OMat, first guess at the structure, which DFT may not use (24 atoms): 17 s on 4 vCPUs (Intel Xeon).", "r²SCAN+U single point, 5 runs (24 atoms): from 14 s (24 k-points, spin-polarised, light settings) to 26 s (36 k-points, spin-polarised) on 4 vCPUs (AMD EPYC), summing to 86 s.", "r²SCAN+U single point, 26 runs (spin-polarised): from 11 s (24 atoms, 126 k-points, light settings) to 2.1 min (48 atoms, 192 k-points) on 16 vCPUs (AMD EPYC), summing to 19 min.", "r²SCAN+U search for the lowest filling of the orbitals, 2 runs (24 atoms, 12 k-points, spin-polarised, light settings): 17 to 55 s each on 4 vCPUs (AMD EPYC).", "r²SCAN+U relaxation, 7 runs (spin-polarised): from 33 s (24 atoms, 144 k-points, 8 steps) to 2.0 min (48 atoms, 45 k-points, 16 steps) on 16 vCPUs (AMD EPYC), summing to 8.4 min.", "r²SCAN+U single point with band energies, 2 runs (24 atoms, 378 k-points, spin-polarised): 36 s (bands at 4 k-points) and 54 s (bands at 170 k-points) on 16 vCPUs (AMD EPYC).", "Together these used 7.9 vCPU-hours."]}}